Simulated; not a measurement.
{"formula": "TaNb3Mn4", "space_group": "P4/mmm", "property": "relaxed structure and formation energy", "method": {"name": "r²SCAN", "program": "dft", "known_error": "On alloys and other crystals with few anions or none in our tests, it missed measured formation enthalpies by 0.05 eV per atom and volumes by 1.5% on average. Its competing phases and elements may have used any of our builds. Put on one zero, their energies agreed within 0.13 meV per atom in nine of ten, but about one magnetic run in fifty ended in another state."}, "notes": ["A learned potential took the relaxation's first steps, and DFT finished it. No distortion of lower symmetry was looked for, except any that an order of spins or orbitals brings, so the crystal may be unstable against one.", "In our tests the cohesive energies of 22 transition metals missed by 0.4 eV per atom on average, and a compound carries its elements' errors in proportion.", "The states at the Fermi level are averaged over about 0.1 eV.", "A label such as Nb1 counts that element's sites, in the structure's order.", "The formation energy is relative to bcc Ta, bcc Nb and antiferromagnetic δ-Mn (lower in r²SCAN than its usual form).", "Our list of phases has no other structure of this formula, so none was compared."], "values": {"formation_energy_eV_per_atom": -0.017, "energy_above_hull_meV_per_atom": 47, "cohesive_energy_eV_per_atom": 5.04, "band_gap_eV": 0.0, "states_at_fermi_level_per_eV_per_atom": 0.29, "unenhanced_sommerfeld_coefficient_mJ_per_K2_per_mol_of_atoms": 0.68, "density_g_per_cm3": 9.95, "volume_Å3_per_atom": 14.18, "magnetic_order": "none", "formation_energy_with_spin_orbit_eV_per_atom": -0.021, "band_gap_with_spin_orbit_eV": 0.0, "states_at_fermi_level_with_spin_orbit_per_eV_per_atom": 0.29, "dimensions_of_bonding": 3, "is_polar": false, "nearest_neighbours_Å": {"Nb–Mn": 2.64, "Ta–Mn": 2.64}, "neighbours": {"Ta": "8 Mn at 2.64 Å, 2 Nb at 3.05 Å and 4 Ta at 3.05 Å", "Nb1": "8 Mn at 2.64 Å and 6 Nb at 3.05 Å", "Nb2": "8 Mn at 2.64 Å, 1 Ta at 3.05 Å and 5 Nb at 3.05 Å", "Mn1": "4 Ta at 2.64 Å, 4 Nb at 2.64 Å and 6 Mn (1 at 3.04 and 5 at 3.05 Å)", "Mn2": "8 Nb at 2.64 Å and 6 Mn at 3.05 Å"}, "lowest_mixture_of_other_formulas": [{"formula": "NbMn2", "space_group": "P6_3/mmc", "share_of_atoms": 0.562, "formation_energy_eV_per_atom": -0.055, "structure_is_from": "the Materials Project"}, {"formula": "TaMn", "space_group": "Pm-3m", "share_of_atoms": 0.25, "formation_energy_eV_per_atom": -0.131, "structure_is_by_analogy": true}, {"formula": "Nb", "share_of_atoms": 0.188}], "energy_above_that_mixture_meV_per_atom": 47}, "structure": {"cell": {"a": 3.05, "c": 12.197}, "sites": [["Ta", "1a", 0, 0, 0], ["Nb", "1b", 0, 0, 0.5], ["Nb", "2g", 0, 0, 0.2499], ["Mn", "2h", 0.5, 0.5, 0.1246], ["Mn", "2h", 0.5, 0.5, 0.3749]], "relaxed_in": "r²SCAN", "before_relaxation": {"source": "a calculated one from the Alexandria database", "space_group": "P4/mmm", "cell": {"a": 3.068, "c": 12.275}, "sites": [["Ta", "1a", 0, 0, 0], ["Nb", "1b", 0, 0, 0.5], ["Nb", "2g", 0, 0, 0.2498], ["Mn", "2h", 0.5, 0.5, 0.1244], ["Mn", "2h", 0.5, 0.5, 0.3749]]}}, "notes_on_the_results": {"notes": ["The values with spin–orbit coupling rest on a further run, with no atom moved. All the others leave it out. The coupling's change in the states at the Fermi level is only rough, above all near a band's edge, since its tetrahedra aren't corrected for the bands' curvature.", "The hull is built from a list of measured and predicted phases of these elements, in the same method. Most of those were relaxed by a learned potential and then loosely by DFT, which in a few left the potential's cell as it was. Where a further search of such a phase's structure and magnetic order ended lower and lowers the hull, that result counts.", "The relaxed crystal is itself among the listed phases, one from Alexandria.", "No lower state came from starting with parallel or opposed spins.", "Its electrons could fill whole bands, but these overlap the next by at least 1.52 eV."]}, "run_times": {"relaxation_and_ground_state": ["The learned potential PET-OMat, first guess at the structure, which DFT may not use (8 atoms): 9 s on 4 vCPUs (Intel Xeon).", "r²SCAN single point, 17 runs: from 6 s (8 atoms, 256 k-points, light settings) to 35 s (16 atoms, 128 k-points, spin-polarised, light settings) on 4 vCPUs (AMD EPYC), summing to 5.2 min.", "r²SCAN relaxation (8 atoms, 324 k-points, 5 steps): 14 s on 4 vCPUs (AMD EPYC).", "r²SCAN single point (8 atoms, 256 k-points, spin-polarised, light settings): 28 s on 4 vCPUs (AMD EPYC).", "r²SCAN single point with band energies (8 atoms, 392 k-points, bands at 196 k-points): 17 s on 4 vCPUs (AMD EPYC).", "r²SCAN single point with density of states (8 atoms, 200 k-points, 1,600-point k-mesh for the density of states): 18 s on 4 vCPUs (AMD EPYC).", "r²SCAN+SOC single point with density of states (8 atoms, 200 k-points, 1,600-point k-mesh for the density of states): 19 s on 16 vCPUs (AMD EPYC).", "Together these used 32 vCPU-minutes."]}}